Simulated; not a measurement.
{"formula": "Rb2Si2O5", "space_group": "C2/c", "property": "Seebeck coefficient against doping and temperature", "of": {"carriers": "holes"}, "method": {"name": "Boltzmann equation at a constant relaxation time, on HSE06's bands with spin–orbit coupling, as our own script fitted them to its levels and r²SCAN's", "program": "The DFT code and BoltzTraP2 26.3.1", "known_error": "In our only tests with gaps over 1 eV in r²SCAN, on three oxides and TiCoSb, whose gaps reach 2.2 eV, it fell short of all 14 measured coefficients, typically by a third. Our checks add no k-points between the lines that a note describes, so a value can occasionally be off by several times what they show, above all where many bands cross near an edge, as in a supercell."}, "notes": ["Each mass is that of one parabolic band with as many holes and the same conductivity or Seebeck coefficient.", "While one sign of carrier conducts, the coefficient depends on how the relaxation time changes with energy, and not on its length. The second set of values has scattering in proportion to the density of states, which in doped crystals missed measurements by more, nearly always falling short, and sometimes had the wrong sign.", "Doping only moves the Fermi level in the static crystal's bands, which is crude at 10²¹ per cm³. Phonon drag and polarons are left out, and whether the crystal can be so doped or so heated isn't calculated.", "The remaining notes are on the crystal's structure and ground state.", "The gap in r²SCAN is typically 20 to 30% too narrow, by our tests."], "caution": "Some of these results are doubtful; see the notes after them.", "structure": {"cell": {"a": 10.142, "b": 8.417, "c": 14.752, "beta": 89.79}, "sites": [["Rb", "8f", 0.0799, 0.1132, 0.1038], ["Rb", "8f", 0.1512, 0.4004, 0.5727], ["Si", "8f", 0.1142, 0.2056, 0.8191], ["Si", "8f", 0.1394, 0.4122, 0.2941], ["O", "4e", 0, 0.3482, 0.25], ["O", "4e", 0, 0.8632, 0.25], ["O", "8f", 0.0814, 0.1684, 0.9211], ["O", "8f", 0.1307, 0.3943, 0.7959], ["O", "8f", 0.1683, 0.3349, 0.3888], ["O", "8f", 0.2466, 0.3767, 0.2127]], "relaxed_in": "r²SCAN", "starting_structure": "a calculated one from the Materials Project"}, "values": {"net_doping_per_cm3": [1e+18, 1e+19, 1e+20, 1e+21], "seebeck_coefficient_microvolt_per_K": {"300 K": [720, 521, 323, 127], "600 K": [768, 569, 371, 170], "900 K": [806, 608, 409, 211]}, "seebeck_coefficient_with_scattering_by_density_of_states_microvolt_per_K": {"300 K": [675, 477, 280, 95], "600 K": [744, 546, 348, 150], "900 K": [787, 589, 390, 193]}, "seebeck_coefficient_by_axis_microvolt_per_K": {"best conducting": {"300 K": [724, 526, 328, 130], "600 K": [761, 562, 363, 159], "900 K": [785, 586, 387, 185]}, "second": {"300 K": [702, 504, 306, 112], "600 K": [770, 571, 373, 177], "900 K": [826, 627, 429, 236]}, "third": {"300 K": [689, 491, 293, 106], "600 K": [872, 674, 478, 305], "900 K": [944, 746, 548, 354]}}, "conductivity_over_relaxation_time_1e18_per_ohm_m_s": {"300 K": [0.0034, 0.034, 0.33, 2.6], "600 K": [0.0018, 0.018, 0.18, 1.5], "900 K": [0.0012, 0.012, 0.12, 1.0]}, "conductivity_over_relaxation_time_by_axis_1e18_per_ohm_m_s": {"best conducting": {"300 K": [0.0081, 0.081, 0.8, 6.6], "600 K": [0.0044, 0.043, 0.43, 3.7], "900 K": [0.0027, 0.027, 0.26, 2.3]}, "second": {"300 K": [0.0015, 0.015, 0.15, 1.1], "600 K": [0.00076, 0.0076, 0.074, 0.63], "900 K": [0.00052, 0.0052, 0.052, 0.47]}, "third": {"300 K": [0.00042, 0.0042, 0.04, 0.26], "600 K": [0.00028, 0.0028, 0.028, 0.26], "900 K": [0.00034, 0.0034, 0.034, 0.35]}}, "fermi_level_below_the_valence_band_top_eV": {"300 K": [-0.17, -0.11, -0.05, 0.02], "600 K": [-0.39, -0.27, -0.15, -0.02], "900 K": [-0.62, -0.45, -0.27, -0.08]}, "conductivity_mass_in_electron_masses": {"300 K": [8.4, 8.4, 8.6, 11], "600 K": [16, 16, 16, 18], "900 K": [24, 24, 24, 27]}, "seebeck_mass_in_electron_masses": {"300 K": [5.8, 5.8, 5.7, 4.8], "600 K": [4.2, 4.2, 4.1, 3.7], "900 K": [3.8, 3.7, 3.7, 3.5]}, "highest_power_factor_over_relaxation_time_1e10_W_per_m_K2_s": {"300 K": 5.2, "600 K": 4.5, "900 K": 4.7}, "doping_at_that_power_factor_per_cm3": {"300 K": 5e+20, "600 K": 7e+20, "900 K": 1e+21}, "seebeck_coefficient_at_that_power_factor_microvolt_per_K": {"300 K": 189, "600 K": 200, "900 K": 211}, "gap_of_these_bands_eV": 5.78}, "ground_state": {"method": "r²SCAN", "program": "dft", "energy_above_hull_meV_per_atom": 10, "magnetic_order": "none"}, "notes_on_the_results": {"notes": ["The holes are so heavy that they may hop rather than move in bands, which the calculation assumes.", "The bands are r²SCAN's, corrected by a fit to HSE06's own levels at 34 k-points. Near the edges the fit misses a point that is left out of it by about 1 meV, on average.", "The bands have a gap of 5.78 eV, against a gap of 4.76 eV in r²SCAN with spin–orbit coupling.", "The sums count the calculated bands' states within 1.2 eV of the band edges, with BoltzTraP2's limit on the Fermi function's argument (fd._FD_XMAX) set to 60. For the second set, our script finds the mean squared velocity at each energy in bins of 0.005 meV, on up to eight randomly shifted k-meshes.", "BoltzTraP2 interpolated the bands from 861 k-points that symmetry leaves distinct, and misses further points near the edges by about 1 meV. The crystal's lattice planes lie up to 14.8 Å apart, so each k-point near a band edge was put on a line of 16 across the zone, at right angles to those planes. As a check, the sums were repeated with lines of half as many, and with a Fourier series that is smoother from one line to the next, each time with other random shifts. That changes the given tables of Seebeck coefficients and conductivities by 4% or less, with a coefficient's size taken as at least 86 μV/K and at most 500.", "The values without an axis are for grains of all orientations side by side. In so low a symmetry the axes are the conductivity's principal ones, which are found anew at each doping and temperature. It can conduct under 5% as well along the third as it does at best, so the coefficient there is of little use.", "The highest power factor is sought among the dopings of 10¹⁷ to 10²¹ per cm³ that give the coefficient the carriers' own sign, and leave the Fermi level within 0.5 eV of the gap. At 900 K it is still rising at one of those limits.", "The remaining notes are on the crystal's structure and ground state.", "The crystal's relaxation moved far from the starting structure.", "The crystal lies 10 meV per atom above another structure of this formula, one built by analogy with a form of Cs₂Si₂O₅, in space group P2_1/c."]}, "run_times": {"this_property": ["r²SCAN+SOC single point with band energies, 4 runs (36 atoms, 16 k-points): from 21 s (bands at 4 k-points) to 1.7 min (bands at 24 k-points) on 16 vCPUs, summing to 3.7 min.", "Gaussian-process model of a hybrid's correction to the bands, 3 runs: 1 s each on 4 vCPUs (AMD EPYC), summing to 3 s.", "HSE06+SOC single point with band energies, 5 runs (36 atoms, 9 k-points, bands at 6 k-points, light settings): 1.8 to 2.7 min each on 32 vCPUs (Intel Xeon), summing to 11 min.", "r²SCAN+SOC single point with band energies, 11 runs (36 atoms, 16 k-points): from 1.9 min (bands at 71 k-points) to 6.0 min (bands at 72 k-points) on 16 vCPUs (Intel Xeon), summing to 28 min.", "BoltzTraP2, band interpolation and Boltzmann transport, 3 runs (36 atoms, 18 bands): from 21 s (433 irreducible k-points) to 39 s (861 irreducible k-points) on 4 vCPUs (AMD EPYC), summing to 82 s.", "Together these used 14 vCPU-hours."]}}